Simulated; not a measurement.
{"formula": "LaPtCu", "space_group": "P6_3/mmc", "property": "Bader charges", "method": {"name": "r²SCAN, with Bader's analysis of the density", "program": "our DFT code", "known_error": "In our tests on over 100 crystals, our DFT code's and VASP's mean charges of an element differed by 0.01 e in the median, and by about 0.3 e at most, in perchlorates, where our DFT code's match a calculation with all the electrons."}, "notes": ["A Bader charge is not an oxidation state: in a salt it's usually smaller, and in an alloy it also counts how the atoms share the space.", "Our own script averages the atoms' charges, and gives any maximum of the density on a bond between two like atoms of a non-metal or metalloid to those atoms.", "Electrons between the atoms, as in an electride, count as an atom's unless the density has a maximum there.", "The values leave out spin–orbit coupling."], "values": {"mean_charges_e": {"La": 1.62, "Pt": -1.39, "Cu": -0.23}, "mean_basin_volumes_Å3": {"La": 21.1, "Pt": 27.1, "Cu": 16.4}}, "structure": {"cell": {"a": 4.379, "c": 7.78}, "sites": [["La", "2a", 0, 0, 0], ["Pt", "2c", "1/3", "2/3", 0.25], ["Cu", "2d", "1/3", "2/3", 0.75]], "relaxed_in": "r²SCAN", "starting_structure": "a calculated one from the Alexandria database"}, "ground_state": {"method": "r²SCAN", "program": "our DFT code", "energy_above_hull_meV_per_atom": 36, "magnetic_order": "none"}, "run_times": {"this_property": ["Our DFT code, r²SCAN single point with Bader charges (6 atoms, 847 k-points): 21 s on 4 vCPUs (Intel Xeon)."]}}